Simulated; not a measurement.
{"step": "cyclo[C(CH2CH3)(SiCl2)CHCHCHCH]* → cyclo[C(CH2CH3)(SiCl)CHCHCHCH]* + Cl*", "face": "CoSi₂(110)", "about": "Part of a network of reactions for the thermal atomic layer deposition of CoSi2 on itself. The slab was cut from the crystal at rev-vdW-DF2's lattice (a = 5.349 Å), and is 7.6 Å thick, with its lowest 60% of atoms held and Co and Si outermost. In rev-vdW-DF2 its surface energy is 16% above that of the lowest face that was tried, (111), at chemical potentials midway between those of the film's equilibria with its two neighbouring solids. In rev-vdW-DF2's tests of this slab with Cl, CO and an adatom, a finer k-mesh than the energies' moved an energy of adsorption by up to 0.03 eV (1.8%), a wider cell (where the site was the same) by 0.02 eV (1.3%), and more held layers by 0.03 eV (1.8%), where the percentages are of those energies' mean size.", "method": "Plane-wave PAW DFT in our DFT code. rev-vdW-DF2 made the structures and vibrations, from starts that learned potentials proposed, and r²SCAN+rVV10, optB88-vdW and RPBE are single points on those structures. optB88-vdW is close kin to rev-vdW-DF2, so their agreement shows little, and RPBE has no dispersion, so it binds large fragments too weakly. A star marks what is adsorbed. Each fragment is alone in its cell on a clean face, where a film that grows is crowded and rough. Energies are electronic, with no zero-point energy unless they say so. The slab is Co40Si80, with its lowest 72 atoms held, in a cell of 1.62 nm² by 27.5 Å, with a dipole correction. Its k-mesh is 2×2 shifted for structures and 2×2 shifted for energies, which are extrapolated from a Gaussian smearing of 0.2 eV. Each energy had a search for lower electronic states. rev-vdW-DF2's also tested for a magnet, and the other methods have spin only where it found one. Wavenumbers are with the slab held still, so by the reduced mass the stretch of a bond to one of its atoms is too low, by up to about half where that atom is much the lighter. Reactants and products are each at their lowest found, and apart, from runs that aren't among those timed here. Atoms count as bonded within 1.22 times the sum of their covalent radii plus 0.1 Å, and hollows of different stacking aren't told apart.", "search": "The learned potential PET-MAD began 18 scans and 40 guesses with the bonds half made, and refined the lowest, which it also tried at 24 other places. Another learned potential climbed from 32 copies of the lowest tops. DFT tried 3 of the lowest paths, and a lower one may exist. Moves between sites and conformers are taken to be faster than the step. One calculator jumped between all these structures, which is the likely cause of any warning on its trajectory's energy.", "known_errors": ["Against 15 barriers of small molecules on Ru, Rh, Ir and NiAl, derived from measurements (three are those of functionals that match molecular beams, one of them RPBE), the mean absolute error was 0.41 eV (46% of the mean size) in rev-vdW-DF2, 0.50 (55%) in r²SCAN+rVV10, 0.35 (39%) in optB88-vdW and 0.16 (18%) in RPBE. On average rev-vdW-DF2 put the 7 from the gas 0.56 eV (77%) too low, the 5 splittings on the surface 0.29 eV (31%) too low and the 3 recombinations 0.28 eV (22%) too high. In rev-vdW-DF2, 29 differences between them of over 0.2 eV (0.87 on average) were 58% off, and 86% had the right sign. So rev-vdW-DF2 missed our pass mark (0.2 eV and 25%, with differences under 50% off and 85% right in sign). RPBE met it. Trends between faces are barely tested. No measured case had a halogen, a precursor or a large ligand, or was on Mo or a silicide.", "A random 162 steps were searched again on PET-MAD alone, about three times as hard and from another seed. In rev-vdW-DF2 its top was over 0.1 eV lower (about 14% of a typical barrier) in 24, and that much higher in 11. Only 10 of the lower ones were converged saddles that lead to the products, and those were at most 0.5 eV lower.", "As a test of the program alone, VASP made r²SCAN+rVV10 single points on the same structures for 1099 steps of smaller fragments without spin. Its barriers differed from our DFT code's by a mean 0.004 eV (0.6% of their mean size), and by at most 0.03."], "outcome": "The top is a saddle that was converged on DFT's forces, with a negative curvature along its mode. DFT relaxations from its two sides gave the structures before and after it. Those could stop at 0.05 eV/Å, so either may be a shelf and no true minimum.", "top_above_the_reactants_eV": {"rev-vdW-DF2": 0.26, "r²SCAN+rVV10": 0.36, "optB88-vdW": 0.1, "RPBE": 0.22, "range": "0.26 eV, 111% of their mean size (0.26 eV without RPBE)"}, "reaction_energy_eV": {"rev-vdW-DF2": -0.02, "r²SCAN+rVV10": 0.02, "optB88-vdW": -0.19, "RPBE": -0.16, "range": "0.21 eV, of values near zero (0.21 eV without RPBE)", "signs": "too near zero to tell"}, "rates": {"about": "By transition-state theory, at kT/h over the highest in free energy of the top and the two sides, with no tunnelling, diffusion or count of equivalent paths. Where two fragments meet, a constant is per site, and is to be multiplied by both coverages. The adsorbate's atoms vibrate harmonically on a rigid slab, with imaginary modes and those under 50 cm⁻¹ raised to that, which understates the entropy of what is loosely bound.", "°C": [200, 300, 400], "forward": {"rev-vdW-DF2_zero_point_change_to_the_top_eV": -0.03, "rev-vdW-DF2_prefactor_over_the_top_at_300_°C_per_s": "8.3e+12", "log10_rate_constant_per_s": {"rev-vdW-DF2": [10.5, 10.9, 11.2], "r²SCAN+rVV10": [9.4, 10.0, 10.5], "optB88-vdW": [12.2, 12.3, 12.4], "RPBE": [10.9, 11.3, 11.6], "range": [2.8, 2.3, 1.9], "range_without_RPBE": [2.8, 2.3, 1.9]}}, "backward": {"rev-vdW-DF2_zero_point_change_to_the_top_eV": -0.01, "rev-vdW-DF2_prefactor_over_the_top_at_300_°C_per_s": "3.7e+12", "log10_rate_constant_per_s": {"rev-vdW-DF2": [9.6, 10.1, 10.5], "r²SCAN+rVV10": [9.0, 9.6, 10.0], "optB88-vdW": [9.5, 10.0, 10.4], "RPBE": [8.6, 9.3, 9.8], "range": [1.0, 0.8, 0.7], "range_without_RPBE": [0.6, 0.5, 0.5]}}}, "in_rev-vdW-DF2": {"apart": {"cyclo[C(CH2CH3)(SiCl2)CHCHCHCH]*": "Si to 1 Co; C to 1 Si; C to 1 Co (×3)", "cyclo[C(CH2CH3)(SiCl)CHCHCHCH]*": "Si to 1 Co and 2 Si; C to 1 Si (×2)", "Cl*": "Cl to 1 Co and 1 Si"}, "along_the_path": {"before": {"eV_against_the_top_on_the_structures_mesh": -0.08, "parting_Si9–Cl10_Å": 2.31, "bonded": "Si to 1 Co and 1 Si; Cl to 1 Si; C to 1 Si (×2)"}, "top": {"eV_against_the_top_on_the_structures_mesh": 0.0, "parting_Si9–Cl10_Å": 2.89, "bonded": "Si to 1 Co; Cl to 1 Si; C to 1 Si (×2)"}, "after": {"eV_against_the_top_on_the_structures_mesh": -0.25, "parting_Si9–Cl10_Å": 4.0, "bonded": "Si to 1 Co and 2 Si; Cl to 1 Co and 1 Si; C to 1 Si (×2)"}}, "at_the_top": {"bonds_to_the_slab_Å": {"Si9–Co(s)": [2.13], "Cl10–Si(s)": [2.23], "C16–Si(s)": [1.95], "C18–Si(s)": [1.97]}, "own_bonds_Å": {"C1–C5": 1.53, "C5–C8": 1.55, "C8–Si9": 1.93, "Si9–Cl11": 2.08, "C8–C12": 1.51, "C12–C14": 1.34, "C14–C16": 1.5, "C8–C18": 1.56, "C16–C18": 1.55}, "bader_charge_e": -1.41, "bader_charges_e": {"C1": 0.02, "C5": 0.05, "C8": -0.6, "Si9": 1.69, "Cl10": -0.69, "Cl11": -0.74, "C12": -0.05, "C14": -0.04, "C16": -0.57, "C18": -0.58}, "work_function_eV": {"clean": 5.1, "with_it": 4.74}, "d_band_centre_of_the_bonded_atoms_when_clean_eV": -1.16, "largest_move_of_a_slab_atom_Å": 0.23, "wavenumbers_cm-1": "59i 45 49 76 91 115 120 132 167 183 192 218 243 263 293 343 376 414 475 528 561 601 713 739 769 792 844 904 912 933 992 999 1016 1043 1068 1080 1100 1123 1174 1212 1259 1299 1312 1368 1425 1437 1448 1574 2850 2914 2928 2941 2961 2986 3009 3076 3100", "structure_Å": "C1 0.00 0.00 3.79; H2 -0.31 -0.74 3.03; H3 -0.26 1.00 3.41; H4 -0.61 -0.17 4.69; C5 1.49 -0.11 4.13; H6 1.75 0.63 4.91; H7 1.71 -1.10 4.55; C8 2.44 0.09 2.93; Si9 2.19 1.80 2.07; Cl10 4.90 2.79 2.02; Cl11 1.78 3.22 3.54; C12 3.89 -0.03 3.32; H13 4.34 0.63 4.06; C14 4.51 -1.06 2.71; H15 5.55 -1.35 2.89; C16 3.60 -1.80 1.79; H17 3.46 -2.85 2.14; C18 2.28 -1.00 1.82; H19 1.43 -1.66 2.06; Co(s) 1.94 2.02 -0.03; Si(s) 4.07 2.80 -0.05; Si(s) 4.29 -2.01 -0.02; Si(s) 1.90 -0.31 0.01"}}, "notes": ["Whatever has over nine atoms other than H is in a wider cell than the rest. Each energy is taken against its own cell's clean slab."], "run_times": ["a search for a fragment's poses with the learned potential PET-MAD (139 atoms): 2,082 s on 16 vCPUs (Intel Xeon).", "a search for a step's saddles with the learned potential PET-MAD (139 atoms): 862 s on 16 vCPUs (AMD EPYC).", "rev-vdW-DF2 search for a saddle and its ends in our DFT code, with the learned potential PET-MAD choosing the steps, 2 runs (139 atoms): 621 to 3,590 s each on 16 vCPUs (AMD EPYC, Intel Xeon).", "rev-vdW-DF2 relaxation of a slab in our DFT code (120 atoms): 55 s on 16 vCPUs (AMD EPYC).", "rev-vdW-DF2 single point on a slab in our DFT code, with a search for lower electronic states, 3 runs (120 to 139 atoms): 70 to 694 s each on 16 vCPUs (AMD EPYC, Intel Xeon).", "r²SCAN+rVV10 single point on a slab in our DFT code, with a search for lower electronic states, 2 runs (120 to 139 atoms): 193 to 239 s each on 16 vCPUs (AMD EPYC).", "optB88-vdW single point on a slab in our DFT code, with a search for lower electronic states, 2 runs (120 to 139 atoms): 33 to 108 s each on 16 vCPUs (AMD EPYC, Intel Xeon).", "RPBE single point on a slab in our DFT code, with a search for lower electronic states, 2 runs (120 to 139 atoms): 49 to 102 s each on 16 vCPUs (AMD EPYC, Intel Xeon).", "searches for saddles and their ends with a learned potential, and not DFT (139 atoms): 29 s on one shared H100.", "rev-vdW-DF2 force constants of an adsorbate by finite differences in our DFT code, 4 runs (139 atoms): 844 to 1,521 s each on 16 vCPUs (AMD EPYC, Intel Xeon)."]}